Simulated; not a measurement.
{"material": "amorphous Ge₃₆Se₄₂S₂₂", "family": "selector and phase-change alloys", "design": {"base": "Se", "second": "S", "second_percent": 22, "third": "Ge", "third_percent": 36, "fourth": null, "fourth_percent": 0}, "nominal_atomic_percent": {"Ge": 36.0, "S": 22.0, "Se": 42.0}, "method": "One cell of this glass, which learned potentials quenched from the melt and DFT then relaxed. One cell's values scatter about the glass's. The melts were cooled under a load, which was chosen to bring six trial glasses near their measured densities. So fast a quench leaves more disorder than a real glass has, and the composition may really crystallise or unmix. VASP then calculated the cells in r²SCAN+rVV10 at one k-point, without spin. A cell counts as relaxed if no force is over 0.15 eV/Å. A learned potential proposes how the ions follow a strain or a field, and directions in which it slides are pinned. That can leave one cell's modulus a fifth too high. The moduli are Voigt's averages, an upper bound. Neighbours are counted within 0.4 Å of the sum of their covalent radii but not across four-membered rings, and their means are over the atoms. The mean bond length averages each kind of bond's median. The formation energy is from the elements' crystals and molecules, whose runs had their own cutoff and k-meshes, with no correction. The electrons' responses are plain r²SCAN's. The spectrum is of independent electrons on a finer mesh, with the empty bands raised by HSE06's shift. Tauc's line is fitted where α is 100,000 to 400,000 per cm. The index is at 1550 nm, from that spectrum alone. The index leaves out the defects' absorption, below the Tauc gap or under 0.25 eV in r²SCAN. A nearly gapless cell's index can be a fifth from the others'.", "check_against_measurements": {"summary": "Against measurements on chalcogenide films and glasses, this method's mean error, and its root-mean-square error in a change, were: density 3% low and 4% (32 cases, and 1 with no value); Young's modulus 14% low and 20% (32 cases); index 7% high and 11% (18 cases); dielectric constant κ 4% high and 24% (8 cases, and 2 with no value); Tauc gap 22% low and 29% (27 cases). Over amorphous materials of all sorts, they were 1% high and 2% for 50 bond lengths, and 1% high and 13% for 53 coordination numbers. Between like materials the Tauc gap did no better than predicting no change. There were too few cases to judge dielectric constant κ. No formation energy or thermal conductivity was compared.", "properties": {"density": {"bar": "met", "least_change_taken_as_resolved": "10%"}, "Young's modulus": {"bar": "missed, with an error in a change of 20%, against a bar of 13% and 44% for predicting no change", "least_change_taken_as_resolved": "22%"}, "refractive index": {"bar": "missed, with an error in a change of 11%, against a bar of 3.5% and 22% for predicting no change", "least_change_taken_as_resolved": "13%"}, "mean bond length": {"bar": "missed, with an error in a change of 2.7% among films, against a bar of 2% and 22% for predicting no change", "least_change_taken_as_resolved": "4%"}, "mean coordination number": {"bar": "missed, with an error in a change of 13% (15% among films), against a bar of 10% and 69% for predicting no change", "least_change_taken_as_resolved": "17%"}}, "failed": {"Tauc gap, between like materials": "an error in a change of 29%, against a bar of 9% and 24% for predicting no change"}}, "atoms_in_the_cell": {"Ge": 36, "S": 22, "Se": 42}, "density_g_per_cm3": 3.885, "youngs_modulus_gpa": 20.992, "mean_coordination": 2.74, "mean_bond_length_angstrom": 2.341, "formation_energy_ev_per_atom": -0.232, "bulk_modulus_gpa": 14.767, "shear_modulus_gpa": 8.31, "failures": [], "structure_from_the_learned_potential": {"cubic_cell_side_angstrom": 14.033, "positions_angstrom": {"Ge": [[10.416, 12.52, 1.503], [9.547, 1.934, 10.074], [13.558, 10.81, 2.145], [12.314, 5.88, 6.622], [13.444, 13.868, 0.369], [1.529, 9.297, 2.172], [1.989, 6.871, 13.31], [11.859, 13.38, 10.898], [6.318, 7.997, 12.499], [13.885, 5.961, 2.055], [7.187, 5.282, 0.832], [11.357, 2.709, 7.154], [9.663, 11.223, 8.685], [1.261, 12.806, 8.513], [11.503, 8.518, 9.925], [4.368, 6.872, 10.64], [13.786, 8.75, 5.25], [5.513, 2.687, 6.198], [8.324, 10.981, 3.886], [13.915, 3.215, 4.648], [3.238, 8.231, 6.218], [5.623, 1.324, 0.01], [11.777, 4.56, 10.273], [7.114, 2.747, 3.109], [9.471, 3.191, 14.024], [5.173, 5.441, 7.35], [7.632, 13.027, 10.361], [2.051, 0.985, 9.336], [5.107, 10.29, 2.995], [3.886, 12.817, 11.04], [6.382, 8.696, 5.909], [2.444, 1.04, 6.003], [7.625, 10.521, 0.534], [12.884, 12.096, 8.99], [2.204, 1.314, 13.035], [12.61, 6.828, 12.802]], "S": [[10.79, 7.707, 11.877], [4.781, 9.786, 6.994], [3.788, 2.702, 13.49], [6.615, 4.93, 2.931], [0.518, 1.745, 0.438], [1.925, 2.425, 7.658], [0.559, 12.765, 1.922], [7.599, 1.158, 10.85], [13.018, 10.139, 10.166], [11.37, 11.854, 7.37], [11.415, 0.419, 1.026], [11.815, 7.727, 5.539], [5.418, 10.727, 0.796], [4.487, 8.924, 11.493], [7.526, 2.535, 5.32], [10.507, 4.64, 6.4], [1.471, 5.231, 0.732], [11.157, 1.353, 11.532], [4.632, 0.654, 5.989], [8.543, 12.561, 0.265], [3.259, 5.55, 12.05], [8.023, 9.41, 12.653]], "Se": [[8.576, 9.699, 5.849], [12.367, 7.436, 1.067], [2.881, 13.061, 13.189], [1.03, 9.09, 7.166], [13.52, 12.625, 12.373], [2.639, 11.249, 9.67], [5.665, 7.074, 0.511], [3.36, 6.536, 8.485], [12.612, 4.18, 2.899], [9.695, 1.192, 7.843], [2.831, 10.677, 3.619], [1.856, 2.121, 3.943], [9.223, 2.219, 2.28], [6.013, 11.926, 11.66], [9.792, 11.942, 11.05], [5.88, 3.469, 8.444], [12.943, 3.075, 8.875], [4.335, 0.751, 9.861], [6.977, 3.398, 13.409], [0.436, 5.052, 6.114], [12.701, 6.531, 9.029], [6.68, 6.361, 10.808], [9.975, 12.678, 3.829], [7.636, 12.27, 8.095], [6.247, 12.073, 4.018], [9.433, 4.303, 10.271], [12.861, 10.744, 4.416], [11.66, 10.632, 0.754], [12.743, 4.49, 12.431], [9.438, 5.671, 0.488], [0.418, 7.936, 11.897], [0.932, 1.972, 11.122], [1.155, 7.362, 3.656], [8.657, 9.32, 2.236], [1.472, 12.907, 6.158], [4.184, 4.523, 5.415], [5.624, 8.086, 3.733], [2.874, 8.844, 0.309], [7.126, 6.705, 6.972], [5.316, 1.418, 2.476], [9.443, 8.867, 8.873], [12.509, 1.505, 5.506]]}}, "structure_relaxed_by_dft": {"cubic_cell_side_angstrom": 14.155, "positions_angstrom": {"Ge": [[10.465, 12.563, 1.556], [9.704, 2.025, 10.186], [13.646, 10.864, 2.182], [12.51, 5.799, 6.677], [13.466, 13.937, 0.352], [1.49, 9.369, 2.114], [1.812, 6.997, 13.388], [12.094, 13.725, 10.957], [6.33, 8.07, 12.646], [14.001, 5.969, 2.074], [7.158, 5.265, 0.782], [11.544, 2.667, 7.203], [9.936, 11.359, 8.801], [1.393, 13.045, 8.549], [11.749, 8.649, 10.332], [4.354, 6.975, 10.766], [13.93, 8.69, 5.274], [5.675, 2.753, 6.256], [8.331, 11.024, 3.944], [14.151, 3.187, 4.703], [3.23, 8.225, 6.37], [5.506, 1.32, 0.003], [11.963, 4.641, 10.233], [7.104, 2.728, 3.084], [9.387, 3.112, 14.079], [5.275, 5.516, 7.43], [7.834, 13.2, 10.429], [2.17, 1.061, 9.397], [5.086, 10.337, 2.98], [4.029, 13.018, 11.136], [6.36, 8.818, 5.975], [2.595, 1.14, 6.069], [7.66, 10.564, 0.561], [13.145, 12.414, 9.064], [2.148, 1.284, 13.135], [12.503, 6.846, 12.965]], "S": [[10.646, 7.715, 12.203], [4.729, 9.864, 7.064], [3.669, 2.737, 13.662], [6.591, 4.913, 2.892], [0.433, 1.696, 0.402], [2.069, 2.531, 7.733], [0.47, 12.849, 1.937], [7.725, 1.225, 10.909], [13.166, 10.584, 10.267], [11.587, 12.15, 7.465], [11.449, 0.363, 1.113], [11.992, 7.625, 5.475], [5.437, 10.738, 0.779], [4.522, 9.03, 11.615], [7.642, 2.557, 5.284], [10.716, 4.53, 6.297], [1.444, 5.301, 0.694], [11.231, 1.472, 11.754], [4.781, 0.721, 6.093], [8.586, 12.6, 0.31], [3.075, 5.688, 12.076], [8.034, 9.492, 12.784]], "Se": [[8.557, 9.804, 5.95], [12.35, 7.333, 1.164], [2.964, 13.195, 13.285], [1.018, 9.068, 7.229], [13.522, 12.656, 12.535], [2.793, 11.494, 9.707], [5.653, 7.089, 0.511], [3.41, 6.547, 8.575], [12.832, 4.12, 2.943], [9.848, 1.209, 7.965], [2.81, 10.804, 3.514], [2.016, 2.163, 3.983], [9.178, 2.139, 2.222], [6.157, 12.103, 11.725], [9.985, 12.175, 11.102], [6.074, 3.563, 8.493], [13.096, 2.997, 8.95], [4.431, 0.9, 10.058], [6.885, 3.392, 13.475], [0.555, 5.01, 6.116], [12.707, 6.574, 8.983], [6.651, 6.397, 10.971], [9.988, 12.715, 3.883], [7.847, 12.372, 8.194], [6.241, 12.13, 3.992], [9.589, 4.391, 10.244], [13.188, 10.799, 4.518], [11.707, 10.644, 0.855], [12.834, 4.541, 12.451], [9.405, 5.596, 0.392], [0.158, 8.11, 12.099], [0.883, 1.864, 11.188], [1.205, 7.42, 3.632], [8.651, 9.348, 2.294], [1.659, 13.117, 6.19], [4.29, 4.564, 5.501], [5.614, 8.162, 3.803], [2.842, 8.908, 0.264], [7.175, 6.838, 7.015], [5.263, 1.425, 2.505], [9.713, 9.056, 9.036], [12.783, 1.445, 5.601]]}}, "run_times": ["melt and quench on a learned NEP in LAMMPS, and an anneal on PET-MAD-S 1.6, 6 runs (100 atoms): 703 to 1,113 s each on 4 vCPUs (AMD EPYC, Intel Xeon).", "r²SCAN+rVV10 relaxation in VASP, 6 runs (100 atoms): 661 to 2,601 s each on 16 vCPUs (AMD EPYC, Intel Xeon).", "r²SCAN response to a field in VASP, 4 runs (100 atoms): 2,297 to 2,601 s each on 16 vCPUs (AMD EPYC).", "r²SCAN+rVV10 force constants in VASP, 3 runs (100 atoms): 608 to 938 s each on 16 vCPUs (AMD EPYC, Intel Xeon).", "r²SCAN+rVV10 elastic constants in VASP, 6 runs (100 atoms): 1,044 to 1,587 s each on 16 vCPUs (AMD EPYC, Intel Xeon).", "HSE06 levels in VASP, 4 runs (100 atoms): 151 to 277 s each on 16 vCPUs (AMD EPYC, Intel Xeon).", "r²SCAN optical spectrum in VASP, 4 runs (100 atoms): 635 to 812 s each on 16 vCPUs (AMD EPYC).", "r²SCAN+rVV10 force constants in VASP, with no result: 432 s on 16 vCPUs (AMD EPYC)."]}